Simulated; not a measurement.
{"formula": "VCuSn4", "space_group": "P4/mcc", "property": "magnetocrystalline anisotropy and orbital moments", "method": {"name": "r²SCAN with spin–orbit coupling, in the projected form, by second variation, summed by tetrahedra", "program": "dft", "known_error": "On 20 ferromagnetic metals in our tests, given their measured structures and orders, it had the measured easy direction for 16 and the anisotropy constant within a factor of two for 10, but another order can reverse its sign. r²SCAN has no unique form for spins that can tilt. On 60 random magnets with small cells, in the DFT code but with smearing, older PAW data and coarser k-meshes, the spin–orbit part in its multicollinear form, which we trust less, differed from the projected form's by a median of 21%, and had the other sign for 6. In the projected form, second variation came within 10% of self-consistent runs for 56 of the 58 of those that had both."}, "notes": ["The anisotropy is for 0 K, and includes the dipolar energy. We haven't tested the orbital moments against measurements.", "The remaining notes are on the crystal's structure and ground state.", "r²SCAN puts grey tin, the reference for Sn, about 0.1 eV per atom too far below white tin, the metal (against the real difference in Mehl et al., arXiv:2010.07168). So a metal's formation energy can be about 0.1 eV too high for each Sn atom, as our fit to measured intermetallics also finds, with a wide scatter. That changes its energy above the hull only where elemental Sn is a competing phase."], "caution": "Some of these results are doubtful; see the notes after them.", "values": {"anisotropy_constant_MJ_per_m3": -0.11, "anisotropy_energy_meV_per_magnetic_atom": -0.087, "easy_plane_at_right_angles_to": "c", "direction_is_clear_of_the_k_point_error": false, "orbital_moments_μB": {"spins along c": {"V": -0.049, "Cu": 0.003}, "spins along a": {"V": -0.041, "Cu": 0.002}}}, "structure": {"cell": {"a": 6.735, "c": 5.432}, "sites": [["V", "2a", 0, 0, 0.25], ["Cu", "2c", 0.5, 0.5, 0.25], ["Sn", "8m", 0.1568, 0.337, 0]], "relaxed_in": "r²SCAN", "starting_structure": "a calculated one from the Alexandria database"}, "ground_state": {"method": "r²SCAN", "program": "dft", "energy_above_hull_meV_per_atom": 115, "magnetic_order": "antiferromagnetic"}, "notes_on_the_results": {"notes": ["In the calculated order, spins are opposed in all of the V–V pairs at 2.72 Å. The real crystal's pattern can be another.", "Spin–orbit coupling is added to the collinear state by second variation. In r²SCAN the spin moments within atomic spheres are V ±1.67 μB.", "The spins come out lying in the plane at right angles to c. Along c they cost 0.087 meV per magnetic atom more, so K = −0.114 MJ/m³, to within about 0.081 from the k-points and how they are summed. K is too near its error, so which direction is easier isn't settled.", "In meV per magnetic atom, the energy along a less that along c is made of −0.007 from spin–orbit coupling in second variation with smearing, −0.056 from removing the smearing and −0.025 from the dipolar fields between the atoms (without a sample's shape). Half the change in each element's spin–orbit energy is V −0.030, Cu +0.032, Sn −0.033. That splits what two elements cause together equally between them, and would add up to the first part if second order were exact. Here the shares add up to −0.031, which is far from it, so they are at best a rough guide to which element causes the anisotropy.", "Orbital moments are means over a site's atoms, projected on orthogonalised (Löwdin) atomic orbitals, in second variation, and positive where parallel to the atom's spin.", "The elements' parts add up to far more than the first part, as second order isn't enough, so second variation may be far off a self-consistent result.", "The dipolar part is summed over the spin density of the run without spin–orbit coupling. It leaves out each atom's field on itself, taking an atom to be all the points that lie nearest to it. With touching spheres as the atoms, it would be −0.026 meV per magnetic atom, in place of −0.025.", "In its projected form, r²SCAN sees the spin density only along the direction that is being tested, so a tilt of the spins away from that direction has no exchange field.", "By the DFT code's own check, second variation's spin–orbit part may be off even in sign, through terms of higher order in the coupling or too coarse a k-mesh.", "The finest k-mesh has 6,048 points. The directions' energies are summed on it by tetrahedra, which have no smearing but converge more slowly with the k-mesh. The density, the spin and orbital moments and the elements' shares have a Gaussian smearing of 0.1 eV. The PAW data and the cutoff, of 495 eV, are the defaults of the DFT code.", "The remaining notes are on the crystal's structure and ground state.", "Only some starts reach its moments, and DFT often gives such a metal moments that the real one lacks, so this one's may not be real."]}, "run_times": {"this_property": ["r²SCAN single point (12 atoms, 224 k-points, spin-polarised): 26 s on 8 vCPUs (Intel Xeon).", "NumPy and SciPy, dipolar sum over the spin density: 5 s on 8 vCPUs (Intel Xeon).", "r²SCAN single point with force-theorem magnetic anisotropy, continued from the converged state, 2 runs (12 atoms, 224 k-points, spin-polarised): 3.7 min (1,792-point k-mesh for the non-self-consistent bands) and 7.2 min (6,048-point k-mesh for the non-self-consistent bands) on 8 vCPUs (Intel Xeon).", "Together these used 92 vCPU-minutes."]}}